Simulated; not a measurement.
{"formula": "Tl2TiS3", "space_group": "P2_1/m", "property": "spin–orbit splittings at the band edges", "method": {"name": "r²SCAN with spin–orbit coupling", "program": "dft", "known_error": "In our tests on 11 semiconductors with no atom heavier than tellurium, r²SCAN's split-off energies were typically 5% under the measured ones (in Carrier and Wei, arXiv:cond-mat/0403409), while its gaps are usually too narrow, and its spin splittings have had only one test against measurement (Sakano et al., arXiv:1205.3005)."}, "notes": ["The bands, and so the gap, were made self-consistent with spin–orbit coupling, with no atom moved.", "The crystal has an inversion, which with time reversal keeps every level twofold, so no band's spins are split.", "Coordinates of k are in the reciprocal axes of the conventional cell."], "caution": "The crystal's structure or ground state is in some doubt; see the notes after the results.", "values": {"r²SCAN_gap_without_the_coupling_eV": 0.5, "r²SCAN_gap_with_the_coupling_eV": 0.49, "valence_top_at": "zone-boundary point k = (0.5, 0, −0.5)", "conduction_bottom_at": "near k = (0.25, 0, 0.29)", "valence_spin_splitting_meV": 0, "valence_spin_splitting_coefficient_α_eV_Å": 0, "conduction_spin_splitting_meV": 0, "conduction_spin_splitting_coefficient_α_eV_Å": 0}, "structure": {"cell": {"a": 7.779, "b": 3.593, "c": 10.089, "beta": 98.72}, "sites": [["Tl", "2e", 0.0701, 0.25, 0.1566], ["Tl", "2e", 0.7442, 0.25, 0.504], ["Ti", "2e", 0.4062, 0.25, 0.8373], ["S", "2e", 0.1421, 0.25, 0.6957], ["S", "2e", 0.4614, 0.25, 0.2786], ["S", "2e", 0.6817, 0.25, 0.0179]], "relaxed_in": "r²SCAN+rVV10", "starting_structure": "a guess, made by putting other elements into another crystal's structure, and relaxing or resizing it with learned potentials"}, "ground_state": {"method": "r²SCAN+rVV10", "program": "dft", "energy_above_hull_meV_per_atom": 2, "magnetic_order": "none"}, "notes_on_the_results": {"notes": ["Without the coupling, neither edge is a threefold level that lies clear of the other bands, so no split-off energy is given.", "The remaining notes are on the crystal's structure and ground state.", "An estimate puts this formula's other structure higher. It rests on a stored DFT result in the DFT code's r²SCAN, shifted by a fit to the scale of the DFT code's r²SCAN+rVV10. Only the shift depends on a structure that a learned potential relaxed.", "In r²SCAN+rVV10, a gap as narrow as this crystal's is often half the real one, or less."]}, "run_times": {"this_property": ["r²SCAN single point, 2 runs (12 atoms): 9 s (36 k-points) and 22 s (140 k-points) on 4 vCPUs (Intel Xeon).", "r²SCAN single point with band energies (12 atoms, 84 k-points, bands at 142 k-points): 11 s on 16 vCPUs (Intel Xeon).", "r²SCAN single point with band energies (12 atoms, 84 k-points, bands at 21 k-points): 20 s on 4 vCPUs (Intel Xeon).", "r²SCAN+SOC single point with band energies (12 atoms, 60 k-points, with a search for the band edges over many further k-points): 20 s on 16 vCPUs (Intel Xeon).", "Together these used 12 vCPU-minutes."]}}